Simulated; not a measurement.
{"formula": "MnSb2O6", "space_group": "P-31m", "property": "magnetic ordering temperature, exchange couplings and magnons", "method": {"name": "r²SCAN+U (U = 1.7 eV on Mn) fit to collinear orders' energies, with a classical Monte Carlo", "program": "The DFT code and UppASD 6.0.2", "known_error": "On oxides and fluorides with a U it was mostly too low, and came within a quarter of the measured ordering temperature for 7 of 9 in our first test but only 1 of 11 in a second, where it gave 0.1 to 2 times the measured one, and it was far too high for a ferromagnetic iodide."}, "notes": ["These values belong to the calculated collinear order, which may well not be the real one, and another order would have others.", "The couplings are from the energies of collinear orders, with the relaxed crystal held. 18 runs were made, in cells of up to 36 atoms. The k-meshes have 24 to 48 points.", "The model leaves out anisotropy, which can hold a collinear order against a small gain.", "The Curie–Weiss temperature is much rougher than an ordering temperature, and can have the wrong sign where couplings compete.", "A coupling's neighbours are the number of such pairs that an atom of its first site has, on average.", "With the same couplings, quantum spins S would have mean-field and Curie–Weiss temperatures (S + 1)/S times as large as these classical ones.", "With a U the couplings and magnons may still be too strong. Classical spins order too low, which can hide that in the temperature.", "The values leave out spin–orbit coupling.", "The remaining notes are on the crystal's structure and ground state.", "A real form can lie above another if it is made at high pressure or temperature. DFT can also misrank two forms, as r²SCAN puts rutile above anatase, and hcp Co above bcc.", "In our tests on oxides of divalent Mn or Ni, the gap in r²SCAN with a U was mostly too narrow, by up to 1.8 eV.", "r²SCAN+U can choose the wrong magnetic order, or give one to a crystal that really has none."], "caution": "Some of these results are doubtful; see the notes after them.", "values": {"neel_temperature_K": null, "mean_field_temperature_K": null, "curie_weiss_temperature_K": -19, "model_keeps_the_order": false, "magnon_bandwidth_meV": null, "mean_spins_with_what_they_induce_μB": {"Mn": 5.0}, "chief_couplings": [{"pair": "Mn–Mn", "distance_Å": 4.66, "neighbours": 2, "spins": "opposed", "J_meV": -0.3}, {"pair": "Mn–Mn", "distance_Å": 5.22, "neighbours": 6, "spins": "parallel", "J_meV": -0.17}, {"pair": "Mn–Mn", "distance_Å": 7.0, "neighbours": 6, "spins": "opposed", "J_meV": -0.52}, {"pair": "Mn–Mn", "distance_Å": 9.04, "neighbours": 6, "spins": "parallel", "J_meV": -0.03}]}, "measured": ["The measured magnetic order is antiferromagnetic, by magnetic susceptibility and specific heat, on a powder, at low temperature (Nalbandyan et al., Inorganic Chemistry, 2015).", "The measured Néel temperature is 8.5 ± 0.5 K, by magnetic susceptibility and specific heat, on a powder (Nalbandyan et al., Inorganic Chemistry, 2015).", "A real order can be non-collinear, or repeat over a longer distance than any of the few arrangements that are calculated.", "Measured: Curie-Weiss temperature -17 K (metastable trigonal P31m, approximate, fit over 200-300 K, Curie-Weiss fit)."], "structure": {"cell": {"a": 5.219, "c": 4.66}, "sites": [["Mn", "1a", 0, 0, 0], ["Sb", "2d", "1/3", "2/3", 0.5], ["O", "6k", 0.3576, 0, 0.2698]], "relaxed_in": "r²SCAN+U (U = 1.7 eV on Mn)", "starting_structure": "a measured one from the Crystallography Open Database"}, "ground_state": {"method": "r²SCAN+U", "program": "dft", "energy_above_hull_meV_per_atom": 27, "magnetic_order": "antiferromagnetic"}, "notes_on_the_results": {"notes": ["They are fitted to E = −Σ J e·e over pairs of unit vectors, so a positive J favours parallel spins. There are 6 couplings, out to 9.3 Å, which take in those of longer bonds. Of the couplings, 2 are too small to tell from none, and taken as none. The fit misses the energies by 0.01 meV per spin, where those energies span 3.7 meV per spin.", "All of one atom's couplings add up to: Mn +2.50 meV. In such a sum each counts as positive where it favours this order. In the model, parallel spins lie 3.7 meV per spin above this order, with the structure held.", "Cooled in UppASD, the model ends in a spiral or canted state, 0.33 meV per spin below this order. That gain is 21.0% of the cooled state's energy. In that state the Mn–Mn pairs at 4.66 Å that are opposed in this order have a mean cosine of +0.31, and the Mn–Mn pairs at 5.22 Å that are parallel in this order have a mean cosine of −0.50.", "In a classical Monte Carlo (UppASD) the cooled state orders at 9.0 K, against 12 K in mean field. Since that state isn't the collinear order that was calculated, neither of its temperatures is given as a value.", "The remaining notes are on the crystal's structure and ground state.", "The crystal lies 27 meV per atom above another structure of this formula, a measured one (COD 1530956) in space group P321.", "In rougher runs, whose k-points may differ, another magnetic order has nearly the lowest one's energy, and a gap in r²SCAN+U that is about 0.3 eV narrower."]}, "run_times": {"this_property": ["r²SCAN+U single point, 6 runs (18 atoms, spin-polarised): from 12 s to 32 s (both of those: 48 k-points) on 4 vCPUs (AMD EPYC), summing to 1.9 min.", "r²SCAN+U single point, 12 runs (36 atoms, spin-polarised): from 15 s (24 k-points) to 45 s (30 k-points) on 16 vCPUs, summing to 5.0 min.", "UppASD, classical Heisenberg Monte Carlo temperature scan with the model's ground state (2 spins and 20 couplings per cell, supercells of some thousands of spins): 25 s on 16 vCPUs (AMD EPYC).", "Together these used 95 vCPU-minutes."]}}